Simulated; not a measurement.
{"formula": "GaP", "space_group": "F-43m", "property": "the gap's shift by zero-point motion and by warming, and its slope", "method": {"name": "the gap with temperature, starting from the crystal as relaxed in r²SCAN", "program": "VASP 6.6.1; our DFT code; the learned potential PET-OMAD; the learned potential PET-MAD", "settings": {"functional": "r2SCAN"}, "run_in": "r²SCAN", "by_quantity": ["band gap: r²SCAN's gap plus its shift to 300 K, by r²SCAN's harmonic phonons, and in part a learned potential's expansion of a structure that it relaxed and DFT didn't", "slope of the gap with temperature, zero-point shift of the gap: r²SCAN's harmonic phonons, and in part a learned potential's expansion of a structure that it relaxed and DFT didn't"], "in_general": "Second-order perturbation theory (Allen, Heine and Cardona, non-adiabatic) shifts the ground state's band edges by PBEsol's or r²SCAN's harmonic phonons, corrected for long polar waves. Thermal expansion comes from a learned potential, which relaxes the crystal itself, and its effect from the ground state's method. Anharmonicity, spin–orbit coupling and excitons are omitted. PBE's zero-point shifts mostly lie within 25% of measured ones (Miglio and others, 2020), and slopes are usually too gentle. A run that names no functional takes r²SCAN where the tool allows that for the crystal, and otherwise PBEsol. In our tests on 15 crystals, r²SCAN's zero-point shifts were 40% over measured ones at the median. PBEsol's shifts are ABINIT's or Quantum ESPRESSO 7.5's, with our own pseudopotentials. r²SCAN's are VASP's, from displaced supercells. Our scripts join the sums and work out α, the expansion, supercells' force constants and, outside ABINIT, the longest waves."}, "caution": "Some of these results are doubtful; see the notes after them.", "structure": {"cell": {"a": 5.451}, "sites": [["Ga", "4a", 0, 0, 0], ["P", "4c", 0.25, 0.25, 0.25]], "relaxed_in": "r²SCAN", "starting_structure": "a measured one from the Crystallography Open Database"}, "values": {"zero-point_shift_of_the_gap_with_r²SCAN's_phonons_in_meV": -60, "shift_of_the_gap_at_300_K_from_the_static_crystal's_with_r²SCAN's_phonons_in_meV": -123, "change_of_the_gap_with_temperature_near_300_K_with_r²SCAN's_phonons_in_meV/K": -0.312, "change_of_the_gap_with_temperature_near_300_K_at_a_fixed_lattice_with_r²SCAN's_phonons_in_meV/K": -0.336, "zero-point_shift_of_the_gap_at_a_fixed_lattice_with_r²SCAN's_phonons_in_meV": -68, "shift_of_the_gap_at_300_K_at_a_fixed_lattice_with_r²SCAN's_phonons_in_meV": -134, "band_gap_at_300_K_with_r²SCAN's_phonons_in_eV": 1.72, "Fröhlich_coupling_α_of_the_more_strongly_coupled_carrier_with_r²SCAN's_phonons": 0.2}, "notes_on_the_results": {"notes": ["The gap with temperature, by the non-adiabatic theory of Allen, Heine and Cardona in VASP, with r²SCAN's electrons and harmonic phonons in the ground state's own cell. Between the ground state's band edges this calculation has a gap of 1.85 eV.", "At a fixed lattice, zero-point motion moves the valence edge (at Γ) by +31 meV and the conduction edge (at a point near k = (0.85, 0, 0)) by −37, and so the gap by −68. At 300 K these are +58, −77 and −134 meV.", "For comparison, the long-range field of polar phonons alone would bind a hole by 10 meV (α = 0.21, with ⟨√m⟩² = 0.45 electron masses), and an electron by 9 meV (α = 0.18, with ⟨√m⟩² = 0.35 electron masses). That is Fröhlich's αħω, with ε∞ = 9.4, ε₀ = 11.4 and a mean polar phonon of 49 meV. The Born charges and ε∞ are by perturbation theory in our DFT code, with r²SCAN.", "The phonons' mean energy is 31 meV. The atoms' root mean square displacements along one axis at 0 and 300 K are, in pm: P 4.6 and 7.9; Ga 4.2 and 8.4.", "The thermal expansion is by the quasi-harmonic approximation to first order, in the learned potential PET-OMAD, on a structure that the potential relaxed and DFT didn't. Put on the ground state's own cell, it changes the volume by +0.48% at 0 K and +0.69% at 300 K. In r²SCAN that moves the gap by +8 and +11 meV, with a slope of +0.024 meV/K near 300 K. A second learned potential, PET-MAD, gives its own expansion, likewise of a structure that it relaxed, by which the gap in r²SCAN moves by +8 and +13 meV, with a slope of +0.030 meV/K. Such potentials' expansions are typically 10 to 20% off measurement.", "In all, the gap lies −60 meV from the static crystal's at 0 K, and −123 meV at 300 K. Near 300 K it changes by −0.312 meV/K: −0.336 by vibrations and +0.024 by expansion. With r²SCAN's static gap of 1.84 eV, that leaves 1.72 eV at 300 K.", "The phonons were calculated in one supercell, of 54 atoms and with one wave vector for its electrons, and interpolated to a mesh of 38×38×38, with a correction for longer polar waves. Halving that mesh moves the shifts at 0 and 300 K by 1 and 1 meV, and the slope by 0.01 meV/K. The interpolation has the atoms' dipoles but not their quadrupoles, which overstates the piezoelectric coupling to sound, and can steepen the gap's fall by a few hundredths of a meV/K."], "on_the_method": {"caveats": ["A second learned potential, PET-MAD, gives its own expansion, likewise of a structure that it relaxed, by which the gap in r²SCAN moves by +8 and +13 meV, with a slope of +0.030 meV/K. Such potentials' expansions are typically 10 to 20% off measurement."]}}, "run_times": {"this_calculation": ["Our DFT code, r²SCAN single point, 8 runs (2 atoms): from 1 s (7×7×7 k-mesh) to 2 s (1,024 k-points) on 4 vCPUs (Intel Xeon), summing to 10 s.", "Our DFT code, r²SCAN DFPT permittivity and Born charges with their ground state (2 atoms, 7×7×7 k-mesh, 8×8×8 k-mesh for the field's response in a reduced basis): 25 s on 4 vCPUs (Intel Xeon).", "The learned potential PET-OMAD, relaxation, and quasi-harmonic phonons in supercells (2-atom unit cell): 24 s on 4 vCPUs (AMD EPYC).", "Our DFT code, r²SCAN single point with band energies, 8 runs (2 atoms, 6×6×6 k-mesh): from 1 s to 4 s (both of those: bands at 34 k-points) on 4 vCPUs (Intel Xeon), summing to 15 s.", "The learned potential PET-MAD, relaxation, and quasi-harmonic phonons in supercells (2-atom unit cell): 36 s on 4 vCPUs (AMD EPYC)."]}}